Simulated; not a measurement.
{"material": "amorphous Sb₂₇Ge₂₀Se₅₃", "family": "selector and phase-change alloys", "design": {"base": "Se", "second": "Ge", "second_percent": 20, "third": "Sb", "third_percent": 27, "fourth": null, "fourth_percent": 0}, "nominal_atomic_percent": {"Ge": 20.0, "Sb": 27.0, "Se": 53.0}, "method": "One cell of this glass, which learned potentials quenched from the melt and DFT then relaxed. One cell's values scatter about the glass's. The melts were cooled under a load, which was chosen to bring six trial glasses near their measured densities. So fast a quench leaves more disorder than a real glass has, and the composition may really crystallise or unmix. VASP then calculated the cells in r²SCAN+rVV10 at one k-point, without spin. A cell counts as relaxed if no force is over 0.15 eV/Å. A learned potential proposes how the ions follow a strain or a field, and directions in which it slides are pinned. That can leave one cell's modulus a fifth too high. The moduli are Voigt's averages, an upper bound. Neighbours are counted within 0.4 Å of the sum of their covalent radii but not across four-membered rings, and their means are over the atoms. The mean bond length averages each kind of bond's median. The formation energy is from the elements' crystals and molecules, whose runs had their own cutoff and k-meshes, with no correction. The electrons' responses are plain r²SCAN's. The spectrum is of independent electrons on a finer mesh, with the empty bands raised by HSE06's shift. Tauc's line is fitted where α is 100,000 to 400,000 per cm. The index is at 1550 nm, from that spectrum alone. The index leaves out the defects' absorption, below the Tauc gap or under 0.25 eV in r²SCAN. A nearly gapless cell's index can be a fifth from the others'.", "check_against_measurements": {"summary": "Against measurements on chalcogenide films and glasses, this method's mean error, and its root-mean-square error in a change, were: density 3% low and 4% (32 cases, and 1 with no value); Young's modulus 14% low and 20% (32 cases); index 7% high and 11% (18 cases); dielectric constant κ 4% high and 24% (8 cases, and 2 with no value); Tauc gap 22% low and 29% (27 cases). Over amorphous materials of all sorts, they were 1% high and 2% for 50 bond lengths, and 1% high and 13% for 53 coordination numbers. Between like materials the Tauc gap did no better than predicting no change. There were too few cases to judge dielectric constant κ. No formation energy or thermal conductivity was compared.", "properties": {"density": {"bar": "met", "least_change_taken_as_resolved": "10%"}, "Young's modulus": {"bar": "missed, with an error in a change of 20%, against a bar of 13% and 44% for predicting no change", "least_change_taken_as_resolved": "22%"}, "refractive index": {"bar": "missed, with an error in a change of 11%, against a bar of 3.5% and 22% for predicting no change", "least_change_taken_as_resolved": "13%"}, "mean bond length": {"bar": "missed, with an error in a change of 2.7% among films, against a bar of 2% and 22% for predicting no change", "least_change_taken_as_resolved": "4%"}, "mean coordination number": {"bar": "missed, with an error in a change of 13% (15% among films), against a bar of 10% and 69% for predicting no change", "least_change_taken_as_resolved": "17%"}}, "failed": {"Tauc gap, between like materials": "an error in a change of 29%, against a bar of 9% and 24% for predicting no change"}}, "atoms_in_the_cell": {"Ge": 20, "Sb": 28, "Se": 54}, "density_g_per_cm3": 4.959, "youngs_modulus_gpa": 19.954, "mean_coordination": 2.725, "mean_bond_length_angstrom": 2.561, "formation_energy_ev_per_atom": -0.135, "static_dielectric_constant": 18.689, "refractive_index": 3.283, "tauc_gap_ev": 1.179, "bulk_modulus_gpa": 15.34, "shear_modulus_gpa": 7.775, "electronic_dielectric_constant": 10.227, "hse06_gap_between_levels_at_gamma_ev": 0.923, "failures": [], "structure_from_the_learned_potential": {"cubic_cell_side_angstrom": 14.484, "positions_angstrom": {"Ge": [[3.855, 3.806, 6.137], [9.242, 6.162, 12.83], [6.293, 6.546, 7.468], [11.581, 6.61, 12.091], [12.114, 11.795, 0.45], [10.042, 12.165, 5.491], [3.943, 7.977, 0.965], [1.495, 12.057, 7.909], [12.635, 3.791, 9.753], [11.073, 1.943, 10.324], [11.665, 5.958, 0.922], [7.029, 12.057, 12.176], [13.059, 5.788, 4.441], [8.416, 12.207, 8.56], [9.951, 14.214, 8.385], [4.993, 11.579, 13.766], [13.007, 0.704, 13.675], [13.771, 10.012, 8.68], [12.72, 12.853, 3.195], [7.652, 0.738, 5.041]], "Sb": [[4.755, 14.23, 10.261], [0.638, 2.84, 0.699], [6.969, 9.777, 5.243], [7.397, 5.801, 3.726], [3.169, 13.928, 0.459], [0.503, 6.391, 8.282], [0.477, 3.343, 11.143], [12.854, 8.954, 12.523], [7.157, 10.012, 1.485], [3.396, 7.365, 11.545], [2.679, 7.503, 6.697], [9.526, 4.923, 5.485], [0.899, 5.767, 0.312], [10.421, 13.271, 11.807], [5.351, 5.504, 12.7], [10.685, 9.578, 14.382], [5.908, 12.235, 7.46], [0.717, 1.028, 7.72], [7.318, 13.851, 1.478], [8.68, 1.896, 1.105], [8.478, 8.276, 9.796], [5.087, 10.927, 3.321], [6.606, 4.325, 10.444], [4.852, 2.817, 2.692], [1.393, 0.384, 3.502], [0.637, 9.089, 5.304], [0.043, 4.364, 6.261], [2.992, 0.632, 5.921]], "Se": [[1.187, 2.954, 3.25], [14.396, 0.888, 11.654], [7.93, 12.547, 4.488], [6.261, 7.659, 0.946], [0.077, 7.372, 3.472], [9.314, 6.118, 0.768], [12.333, 3.378, 7.44], [11.073, 13.619, 1.64], [6.619, 3.465, 0.975], [8.604, 10.849, 10.574], [2.842, 12.351, 5.99], [13.655, 11.958, 7.344], [3.269, 9.153, 13.483], [13.574, 0.01, 4.647], [8.626, 8.907, 3.416], [5.598, 0.366, 3.34], [8.659, 3.981, 12.159], [12.855, 12.698, 12.816], [8.909, 12.338, 13.808], [5.796, 7.287, 5.234], [12.597, 8.149, 1.057], [4.793, 11.662, 9.748], [14.195, 11.752, 1.692], [11.69, 11.006, 4.257], [3.4, 5.68, 1.007], [7.354, 14.124, 11.037], [4.576, 5.067, 8.166], [1.628, 10.014, 9.18], [9.082, 1.876, 9.0], [3.208, 9.159, 2.884], [2.985, 2.004, 14.385], [5.622, 14.271, 14.03], [1.795, 13.822, 9.431], [8.503, 5.754, 7.798], [6.068, 8.485, 8.838], [9.863, 10.692, 7.325], [12.473, 4.413, 2.519], [12.498, 4.842, 13.425], [11.023, 6.964, 4.896], [13.33, 8.172, 7.148], [10.626, 1.28, 12.657], [1.913, 3.001, 8.953], [11.991, 9.973, 10.212], [12.1, 14.385, 9.491], [4.654, 3.193, 11.721], [1.122, 6.369, 12.201], [5.7, 0.311, 7.851], [9.304, 1.869, 3.589], [2.654, 5.568, 4.931], [7.72, 7.944, 12.284], [3.014, 12.616, 12.675], [10.592, 14.404, 6.093], [6.138, 3.669, 4.94], [11.649, 5.979, 9.815]]}}, "structure_relaxed_by_dft": {"cubic_cell_side_angstrom": 14.512, "positions_angstrom": {"Ge": [[3.894, 3.799, 6.527], [9.272, 6.187, 12.747], [6.336, 6.826, 7.676], [11.633, 6.637, 12.139], [12.174, 11.837, 0.451], [10.138, 12.16, 5.461], [3.867, 7.878, 1.222], [1.675, 11.928, 7.911], [12.694, 3.816, 9.726], [11.106, 2.021, 10.311], [11.546, 6.058, 0.994], [6.886, 12.522, 12.497], [12.964, 5.75, 4.479], [8.292, 12.406, 8.593], [10.001, 14.27, 8.335], [4.904, 10.633, 13.049], [13.135, 0.76, 13.62], [13.867, 9.996, 8.771], [12.923, 12.669, 3.257], [7.523, 0.523, 4.953]], "Sb": [[4.691, 14.314, 10.241], [0.787, 2.853, 0.438], [7.122, 9.951, 5.202], [7.147, 5.621, 3.941], [3.84, 12.568, 0.254], [0.569, 6.341, 8.275], [0.517, 3.289, 11.113], [12.908, 8.977, 12.559], [7.152, 10.044, 1.499], [3.363, 7.658, 11.822], [2.668, 7.489, 6.653], [9.434, 4.923, 5.653], [0.9, 5.805, 0.233], [10.421, 13.442, 11.817], [5.385, 5.651, 12.768], [10.719, 9.649, 14.352], [5.689, 12.48, 7.245], [0.903, 1.208, 7.484], [7.32, 14.053, 1.35], [8.562, 2.152, 1.161], [8.759, 8.633, 9.764], [5.058, 10.923, 3.338], [6.37, 4.357, 10.411], [4.493, 2.778, 2.716], [1.472, 0.384, 3.269], [0.566, 9.05, 5.278], [14.511, 4.316, 6.235], [3.042, 1.092, 5.585]], "Se": [[0.642, 2.836, 3.03], [0.024, 0.797, 11.604], [8.173, 12.473, 4.123], [6.18, 7.749, 0.814], [0.009, 7.249, 3.472], [9.211, 6.259, 0.671], [12.24, 3.501, 7.423], [11.287, 13.628, 1.782], [6.452, 3.608, 1.157], [8.674, 11.098, 10.643], [3.057, 11.777, 6.055], [13.84, 11.87, 7.338], [2.717, 9.046, 14.014], [13.99, 14.132, 4.747], [8.643, 8.911, 3.357], [5.528, 0.357, 3.219], [8.692, 4.047, 12.031], [12.848, 12.74, 12.827], [8.982, 12.63, 13.904], [5.839, 7.379, 5.399], [12.489, 8.244, 1.225], [4.821, 11.794, 9.586], [14.268, 11.562, 1.63], [11.795, 10.89, 4.336], [3.372, 5.58, 1.035], [7.389, 14.287, 10.909], [4.505, 5.646, 8.583], [1.639, 9.994, 9.412], [9.184, 1.966, 8.905], [3.4, 8.911, 3.314], [3.189, 1.975, 0.395], [5.593, 14.381, 13.957], [1.877, 13.886, 9.224], [8.451, 5.762, 7.949], [6.334, 8.899, 8.845], [9.812, 10.797, 7.334], [12.258, 4.43, 2.563], [12.509, 4.927, 13.577], [10.964, 6.961, 5.031], [13.386, 8.144, 7.226], [10.701, 1.459, 12.661], [2.097, 2.999, 9.008], [12.041, 9.978, 10.262], [12.133, 14.486, 9.493], [4.456, 3.392, 11.936], [1.199, 6.275, 12.128], [5.517, 0.487, 7.829], [9.206, 1.778, 3.624], [2.656, 5.379, 5.054], [7.879, 8.044, 12.167], [3.11, 12.211, 12.331], [10.68, 14.401, 6.033], [6.103, 3.583, 5.23], [11.779, 6.039, 9.852]]}}, "run_times": ["melt and quench on a learned NEP in LAMMPS, and an anneal on PET-MAD-S 1.6, 6 runs (98 to 102 atoms): 705 to 969 s each on 4 vCPUs (AMD EPYC, Intel Xeon).", "r²SCAN+rVV10 relaxation in VASP, 6 runs (98 to 102 atoms): 331 to 1,851 s each on 16 vCPUs (AMD EPYC, Intel Xeon).", "r²SCAN response to a field in VASP, 4 runs (98 to 102 atoms): 1,333 to 5,414 s each on 16 vCPUs (AMD EPYC, Intel Xeon).", "r²SCAN+rVV10 force constants in VASP, 4 runs (98 to 102 atoms): 655 to 1,241 s each on 16 vCPUs (AMD EPYC).", "r²SCAN+rVV10 elastic constants in VASP, 6 runs (98 to 102 atoms): 895 to 1,350 s each on 16 vCPUs (AMD EPYC, Intel Xeon).", "HSE06 levels in VASP, 4 runs (98 to 102 atoms): 165 to 377 s each on 16 vCPUs (AMD EPYC, Intel Xeon).", "r²SCAN optical spectrum in VASP, 4 runs (98 to 102 atoms): 384 to 671 s each on 16 vCPUs (AMD EPYC, Intel Xeon)."]}